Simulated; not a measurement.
{"formula": "Sr3Cu2Sc2O5S2", "space_group": "I4/mmm", "property": "relaxed structure and formation energy", "method": {"name": "r²SCAN", "program": "dft", "known_error": "On oxides and halides in our tests, it missed measured formation enthalpies by 0.07 eV per atom and volumes by 1% on average. Its competing phases and elements may have used one too. Put on one zero, their energies agreed within 0.13 meV per atom in nine of ten, but about one magnetic run in fifty ended in another state."}, "notes": ["A learned potential took the relaxation's first steps, and DFT finished it. No distortion of lower symmetry was looked for, except any that an order of spins or orbitals brings, so the crystal may be unstable against one.", "The hull is built from a list of measured and predicted phases of these elements, in the same method. Most of those were relaxed by a learned potential and then loosely by DFT, which in a few left the potential's cell as it was.", "In our tests the cohesive energies of 22 transition metals missed by 0.4 eV per atom on average, and a compound carries its elements' errors in proportion.", "A label such as Sr1 counts that element's sites, in the structure's order.", "Our list of phases has no other structure of this formula, so none was compared.", "r²SCAN puts Cu's and Ag's filled d levels too high, so such a compound's gap is typically 0.8 to 1.5 eV too narrow, and can close."], "structure": {"cell": {"a": 4.068, "c": 25.936}, "sites": [["Sr", "2a", 0, 0, 0], ["Sr", "4e", 0, 0, 0.1445], ["Cu", "4d", 0, 0.5, 0.25], ["Sc", "4e", 0, 0, 0.4237], ["O", "2b", 0, 0, 0.5], ["O", "8g", 0, 0.5, 0.0864], ["S", "4e", 0, 0, 0.3009]], "relaxed_in": "r²SCAN", "before_relaxation": {"source": "a measured one from the Crystallography Open Database", "space_group": "I4/mmm", "cell": {"a": 4.076, "c": 25.985}, "sites": [["Sr", "2a", 0, 0, 0], ["Sr", "4e", 0, 0, 0.1431], ["Cu", "4d", 0, 0.5, 0.25], ["Sc", "4e", 0, 0, 0.427], ["O", "2b", 0, 0, 0.5], ["O", "8g", 0, 0.5, 0.087], ["S", "4e", 0, 0, 0.305]]}}, "values": {"formation_energy_eV_per_atom": -2.653, "energy_above_hull_meV_per_atom": 46, "cohesive_energy_eV_per_atom": 5.61, "band_gap_eV": 2.26, "gap_is_direct": true, "least_direct_gap_eV": 2.26, "density_g_per_cm3": 4.83, "volume_Å3_per_atom": 15.33, "magnetic_order": "none", "dimensions_of_bonding": 3, "is_polar": false, "nearest_neighbours_Å": {"Sc–O": 1.98, "Cu–S": 2.42, "Sr–O": 2.53}, "neighbours": {"Sr1": "12 O (4 at 2.88 and 8 at 3.03 Å) [SrO₁₂ cuboctahedron]", "Sr2": "4 O at 2.53 Å and 4 S at 3.21 Å", "Cu": "4 S at 2.42 Å and 4 Cu at 2.88 Å [CuS₄ tetrahedron, angles 107 to 114°]", "Sc": "5 O (1 at 1.98 and 4 at 2.05 Å) and 1 S at 3.19 Å [ScO₅ square pyramid]", "O1": "2 Sc at 1.98 Å (180° apart) and 4 Sr at 2.88 Å", "O2": "2 Sc at 2.05 Å (165° apart) and 4 Sr (2 at 2.53 and 2 at 3.03 Å)", "S": "4 Cu at 2.42 Å, 1 Sc at 3.19 Å and 4 Sr at 3.21 Å"}, "shortest_distances_of_other_pairs_Å": {"Sr–Sc": 3.38, "Sr–Cu": 3.41, "Sr–Sr": 3.75, "Sc–Sc": 3.96}, "lowest_mixture_of_other_formulas": [{"formula": "SrSc2O4", "space_group": "Pnma", "share_of_atoms": 0.5, "formation_energy_eV_per_atom": -3.647, "structure_is_from": "the Materials Project"}, {"formula": "SrS", "space_group": "Fm-3m", "share_of_atoms": 0.25, "formation_energy_eV_per_atom": -2.464, "structure_is_from": "the Materials Project"}, {"formula": "Cu", "share_of_atoms": 0.143}, {"formula": "SrSO4", "space_group": "Pnma", "share_of_atoms": 0.107, "formation_energy_eV_per_atom": -2.422, "structure_is_from": "the Materials Project"}], "energy_above_that_mixture_meV_per_atom": 46}, "measured": ["Measured at an unlisted temperature: a = 4.076 Å and c = 25.985 Å (Otzschi et al., Journal of Low Temperature Physics 117, 729, 1999; COD 1521707). The relaxed volume is 0.6% smaller. In the measured cell, the relaxed fractional coordinates put every atom within 0.11 Å of its measured place.", "The measured optical gap is 3.1 eV, at an unstated temperature, taken here to be of the form with space group I4/mmm (quoted by Woods-Robinson et al., arXiv:1910.08153, 2019).", "Measured: band gap 3.14 eV (undoped).", "Measured: band gap 3.1 eV.", "Measured: optical gap 3.1 eV (polycrystal, direct, bulk sample).", "Measured: volume 15.42 Å³/atom (diffraction)."], "notes_on_the_results": {"notes": ["Through its 12 O, Sr1 shares faces with 6 Sr and 8 Sc, and corners with 12 Sr. Through its 4 O and 4 S, Sr2 shares faces with 5 Sr and 4 Sc, edges with 4 Cu, and corners with 8 Sr and 8 Cu. Through its 4 S, Cu shares edges with 4 Sr and 4 Cu, and corners with 8 Sr, 4 Cu (Cu–S–Cu 114°) and 4 Sc. Through its 5 O and 1 S, Sc shares faces with 8 Sr, and corners with 4 Cu and 5 Sc (Sc–O–Sc 165 to 180°).", "The formation energy is relative to fcc Sr (ferromagnetic in r²SCAN, unlike the real metal; the moments lower that metal by about 8 meV per Sr atom), fcc Cu, hcp Sc (ferromagnetic in r²SCAN, unlike the real metal; the moments lower that metal by about 40 meV per Sc atom), O₂ molecules and orthorhombic S₈.", "The relaxed crystal is itself among the listed phases, one from the Materials Project, and the Materials Project or the COD lists a sample in its space group.", "No moments survive from a start with parallel spins.", "The band gap is direct, at Γ."]}, "run_times": {"relaxation_and_ground_state": ["r²SCAN single point, 2 runs (14 atoms): 7 s (49 k-points, spin-polarised) and 14 s (243 k-points) on 4 vCPUs.", "r²SCAN relaxation (14 atoms, 49 k-points, 6 steps): 8 s on 4 vCPUs (AMD EPYC).", "r²SCAN single point with band energies, 2 runs (14 atoms, 49 k-points): 8 s (bands at 3 k-points) and 15 s (bands at 44 k-points) on 4 vCPUs (Intel Xeon).", "Together these used 3.5 vCPU-minutes."]}}